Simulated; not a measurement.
{"formula": "GdDyS2Br2", "space_group": "Pmm2", "property": "effective masses", "method": {"name": "r²SCAN+rVV10 without spin–orbit coupling or phonons, as the bare bands' conductivity masses, averaged over each edge's carriers at 300 K", "program": "Our DFT code and BoltzTraP2 26.3.1"}, "notes": ["The layers lie in the ab plane.", "A carrier's mass is the harmonic mean over directions.", "The distance to the next band is the least at one k-point, among the states within 0.1 eV of the edge.", "Spin–orbit coupling on its heavy atoms can change the masses markedly.", "Real 4f levels, which are left out, can lie within the gap, and then take the place of a band edge.", "The moments are held in their order, which a real crystal may have lost at 300 K. Another order, even of nearly the same energy, can halve or double a heavy mass.", "Values are capped at 50 mₑ. A heavier mass is only rough, and the interpolation's noise can make it far too light.", "The remaining notes are on the crystal's structure and ground state.", "Dy is calculated as trivalent, with its 4f electrons held in the core, so their moment and levels are left out. Its PAW file is pslibrary's, regenerated with an added f projector that was set by agreement with VASP.", "The gap in r²SCAN+rVV10 is usually too narrow, but the 4f levels that are left out, above all Pr's and Tb's, can really lie inside a wide gap, and make the real one narrower still.", "r²SCAN+rVV10 can choose the wrong magnetic order, or give one to a crystal that really has none."], "caution": "Some of these results are doubtful; see the notes after them.", "values": {"electron_mass_mₑ": 6.7, "electron_masses_by_direction_mₑ": {"along b": 3.9, "along a": 6.7, "along c": 24}, "electron_mass_within_layers_mₑ": 5.0, "electron_density_of_states_mass_mₑ": 11, "effective_density_of_conduction_states_at_300_K_per_cm3": 9e+20, "distance_to_the_next_conduction_band_of_its_spin_eV": 0.0, "hole_mass_mₑ": 0.55, "hole_masses_by_direction_mₑ": {"along b": 0.22, "along a": 1.1, "along c": "over 50"}, "hole_mass_within_layers_mₑ": 0.37, "hole_density_of_states_mass_mₑ": 1.5, "effective_density_of_valence_states_at_300_K_per_cm3": 4.7e+19, "distance_to_the_next_valence_band_of_its_spin_eV": 0.08}, "structure": {"cell": {"a": 4.09, "b": 5.373, "c": 7.996}, "sites": [["Gd", "1a", 0, 0, 0], ["Dy", "1d", 0.5, 0.5, 0.2874], ["S", "1b", 0, 0.5, 0.0597], ["S", "1c", 0.5, 0, 0.2332], ["Br", "1b", 0, 0.5, 0.528], ["Br", "1c", 0.5, 0, 0.7546]], "relaxed_in": "r²SCAN+rVV10", "starting_structure": "a calculated one from the Open Quantum Materials Database"}, "ground_state": {"method": "r²SCAN+rVV10", "program": "our DFT code", "energy_above_hull_meV_per_atom": 16, "magnetic_order_without_the_4f_moments_of_Dy": "antiferromagnetic"}, "notes_on_the_results": {"notes": ["Holes: 0.22 mₑ along b, 1.12 along a and 82 along c, with a harmonic mean of 0.55. Within the layers the mass runs from 0.22 mₑ along b to 1.12 along a, with a harmonic mean of 0.37. Their density-of-states mass, with all bands and valleys, is 1.52 mₑ. At the edge's own wavevector, the next band of its spin lies 0.14 eV lower. Among the states within 0.1 eV of the edge, that vertical distance falls to about 0.08 eV.", "HSE06 puts a band edge in another valley, so the masses may differ from these.", "The magnetic cell is twice as large as the crystal's primitive cell. That folds the bands, so the next band can be the same one, brought from another wavevector.", "The remaining notes are on the crystal's structure and ground state.", "The crystal's relaxation moved far from the starting structure."], "on_the_method": {"known_error": "We have no test on magnets or on bands as narrow as its electrons', whose masses depend strongly on the functional, and whose real carriers often hop as small polarons."}}, "run_times": {"this_property": ["Our DFT code, r²SCAN+rVV10 single point with band energies, 7 runs (12 atoms, 135 k-points, spin-polarised): from 19 s (bands at 1 k-point) to 2.4 min (bands at 320 k-points) on 16 vCPUs (Intel Xeon), summing to 10 min.", "BoltzTraP2, band interpolation and Boltzmann transport (12 atoms, 24 bands, 702 irreducible k-points): 22 s on 4 vCPUs (AMD EPYC).", "Together these used 2.8 vCPU-hours."]}}